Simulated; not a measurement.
{"material": "amorphous Si₉₅Ca₅ oxynitride with 80% N", "family": "silicate glasses and oxynitrides", "design": {"base": "Si", "second": "Ca", "second_percent": 5, "third": null, "third_percent": 0, "fourth": null, "fourth_percent": 0, "nitrogen": 80}, "nominal_atomic_percent": {"Ca": 2.09, "N": 46.57, "O": 11.64, "Si": 39.7}, "method": "One cell of this glass, which learned potentials quenched from the melt and DFT then relaxed. One cell's values scatter about the glass's. Springs kept the hot anions from pairing. So fast a quench leaves more disorder than a real glass has, and the composition may really crystallise or unmix. VASP then calculated the cells in r²SCAN+rVV10 at one k-point, without spin. A cell counts as relaxed if no force is over 0.15 eV/Å. A learned potential proposes how the ions follow a strain or a field, and directions in which it slides are pinned. That can leave one cell's modulus a fifth too high. The moduli are Voigt's averages, an upper bound. Neighbours are counted within 1.32 times the cation's usual distance to its three nearest anions, and their means are over the cations. The mean bond length averages each kind of bond's median. The formation energy is from the elements' crystals and molecules, whose runs had their own cutoff and k-meshes, with no correction. The electrons' responses are plain r²SCAN's. The spectrum is of independent electrons on a finer mesh, with the empty bands raised by HSE06's shift. Tauc's line is fitted where α is 30,000 to 200,000 per cm, and no gap is given where it ends well below the cells' lowest transitions. The index is at 633 nm, from ε∞ in a finite field, with that spectrum's dispersion.", "check_against_measurements": {"summary": "Against measurements on dense films and bulk glasses of oxides and oxynitrides, this method's mean error, and its root-mean-square error in a change, were: density 1% low and 5% (45 cases); Young's modulus 18% low and 21% (29 cases); index 1% high and 3% (34 cases); dielectric constant κ 3% low and 37% (76 cases); Tauc gap 13% low and 23% (31 cases, and 1 with no value). Over amorphous materials of all sorts, they were 1% high and 2% for 50 bond lengths, and 1% high and 13% for 53 coordination numbers. No formation energy or thermal conductivity was compared.", "properties": {"density": {"bar": "met", "least_change_taken_as_resolved": "12%"}, "Young's modulus": {"bar": "missed, with an error in a change of 21% (23% among films), against a bar of 11% and 64% for predicting no change", "least_change_taken_as_resolved": "26%"}, "refractive index": {"bar": "missed, with an error in a change of 4.1% among films, against a bar of 3.5% and 19% for predicting no change", "least_change_taken_as_resolved": "7%"}, "dielectric constant κ": {"bar": "missed, with an error in a change of 37% (45% among films), against a bar of 15% and 90% for predicting no change", "least_change_taken_as_resolved": "57%"}, "Tauc gap": {"bar": "missed, with an error in a change of 23%, against a bar of 9% and 39% for predicting no change", "least_change_taken_as_resolved": "26%"}, "mean bond length": {"bar": "missed, with an error in a change of 2.7% among films, against a bar of 2% and 22% for predicting no change", "least_change_taken_as_resolved": "4%"}, "mean coordination number": {"bar": "missed, with an error in a change of 13% (15% among films), against a bar of 10% and 69% for predicting no change", "least_change_taken_as_resolved": "17%"}}}, "atoms_in_the_cell": {"Ca": 2, "N": 48, "O": 12, "Si": 41}, "density_g_per_cm3": 3.095, "youngs_modulus_gpa": 237.835, "mean_coordination": 4.14, "mean_bond_length_angstrom": 1.788, "formation_energy_ev_per_atom": -1.397, "static_dielectric_constant": 8.94, "refractive_index": 1.995, "tauc_gap_ev": 4.518, "bulk_modulus_gpa": 163.014, "shear_modulus_gpa": 94.616, "electronic_dielectric_constant": 3.871, "hse06_gap_between_levels_at_gamma_ev": 4.099, "failures": [], "structure_from_the_learned_potential": {"cubic_cell_side_angstrom": 10.402, "positions_angstrom": {"Ca": [[8.393, 5.967, 4.268], [8.59, 0.247, 10.227]], "N": [[4.223, 4.565, 4.81], [8.121, 5.901, 1.778], [5.918, 4.855, 8.467], [9.543, 8.045, 3.589], [2.213, 8.472, 7.676], [6.053, 9.998, 3.844], [6.352, 3.324, 0.685], [3.218, 5.041, 9.35], [2.659, 2.019, 4.549], [1.56, 4.43, 4.805], [8.32, 6.0, 7.647], [5.24, 0.59, 1.232], [9.013, 3.709, 1.501], [1.889, 7.316, 4.9], [6.758, 4.269, 5.633], [0.917, 5.888, 7.309], [7.513, 1.715, 5.688], [10.133, 8.489, 6.412], [3.356, 0.84, 7.624], [0.034, 1.614, 0.314], [0.287, 1.696, 3.014], [9.354, 4.223, 6.354], [7.36, 8.823, 1.755], [0.993, 10.005, 4.639], [3.078, 9.636, 9.772], [2.765, 3.462, 7.113], [3.597, 5.988, 6.979], [9.67, 8.395, 9.035], [7.608, 1.597, 2.648], [4.725, 7.51, 8.825], [1.966, 7.117, 10.06], [4.921, 9.12, 6.374], [9.115, 3.475, 4.121], [1.023, 4.456, 0.647], [0.345, 2.08, 5.867], [8.687, 10.163, 4.213], [5.124, 2.335, 3.373], [2.983, 5.956, 2.196], [8.903, 0.662, 7.768], [10.394, 3.301, 8.497], [4.394, 8.724, 1.752], [0.282, 5.783, 3.028], [7.287, 8.642, 7.819], [4.656, 7.301, 4.141], [3.557, 9.873, 4.148], [10.149, 7.081, 1.027], [5.966, 6.656, 6.369], [0.767, 0.317, 8.074]], "O": [[4.744, 2.54, 9.056], [7.331, 2.641, 8.448], [4.913, 1.332, 5.64], [5.664, 6.568, 1.571], [9.946, 5.766, 9.42], [1.673, 8.375, 2.593], [2.265, 2.409, 9.605], [6.59, 4.406, 3.103], [6.062, 0.594, 7.824], [9.893, 9.92, 1.662], [2.303, 0.413, 1.637], [7.389, 7.13, 9.983]], "Si": [[4.513, 6.158, 5.542], [4.77, 0.333, 6.902], [5.797, 8.074, 7.43], [6.841, 5.363, 7.059], [7.422, 4.352, 1.655], [1.246, 7.471, 6.586], [7.346, 0.751, 4.231], [2.375, 5.057, 7.706], [4.908, 8.957, 4.676], [9.907, 9.183, 4.883], [9.88, 9.57, 7.767], [5.992, 2.027, 1.875], [8.141, 3.313, 5.524], [0.245, 7.205, 9.855], [2.893, 3.528, 5.379], [6.096, 3.359, 9.314], [0.072, 3.674, 5.218], [8.763, 9.296, 2.702], [4.518, 5.836, 8.509], [9.807, 5.002, 7.887], [4.325, 7.075, 2.386], [9.194, 2.522, 2.698], [1.082, 1.298, 4.532], [3.1, 8.025, 9.132], [1.816, 5.765, 3.727], [3.29, 2.4, 8.365], [7.405, 1.347, 7.388], [2.296, 10.109, 8.269], [5.835, 9.619, 2.13], [3.613, 10.081, 0.924], [0.764, 2.996, 10.051], [4.075, 1.162, 4.237], [2.144, 8.901, 4.091], [0.679, 0.796, 1.592], [7.164, 7.136, 1.143], [10.365, 1.777, 7.566], [2.339, 5.556, 0.426], [0.323, 7.441, 2.517], [8.164, 7.481, 8.588], [5.631, 3.794, 4.266], [9.945, 5.264, 1.428]]}}, "structure_relaxed_by_dft": {"cubic_cell_side_angstrom": 10.399, "positions_angstrom": {"Ca": [[8.42, 5.937, 4.244], [8.607, 0.255, 10.228]], "N": [[4.218, 4.566, 4.807], [8.115, 5.906, 1.772], [5.927, 4.856, 8.461], [9.547, 8.045, 3.587], [2.212, 8.475, 7.677], [6.048, 10.002, 3.834], [6.355, 3.326, 0.679], [3.221, 5.045, 9.344], [2.663, 2.01, 4.54], [1.562, 4.425, 4.801], [8.322, 5.993, 7.642], [5.229, 0.591, 1.229], [9.013, 3.718, 1.516], [1.888, 7.304, 4.898], [6.753, 4.27, 5.633], [0.919, 5.892, 7.311], [7.51, 1.721, 5.69], [10.131, 8.479, 6.41], [3.356, 0.845, 7.628], [0.028, 1.618, 0.314], [0.289, 1.69, 3.018], [9.361, 4.244, 6.342], [7.356, 8.813, 1.753], [0.986, 9.996, 4.641], [3.078, 9.634, 9.767], [2.768, 3.461, 7.109], [3.601, 5.987, 6.985], [9.662, 8.393, 9.036], [7.606, 1.589, 2.642], [4.725, 7.512, 8.827], [1.963, 7.11, 10.052], [4.915, 9.123, 6.375], [9.116, 3.464, 4.129], [1.019, 4.459, 0.642], [0.36, 2.076, 5.872], [8.668, 10.15, 4.22], [5.134, 2.339, 3.374], [2.973, 5.953, 2.199], [8.901, 0.659, 7.768], [10.384, 3.309, 8.493], [4.384, 8.72, 1.749], [0.275, 5.78, 3.036], [7.284, 8.641, 7.834], [4.654, 7.297, 4.14], [3.555, 9.868, 4.148], [10.155, 7.073, 1.028], [5.96, 6.663, 6.371], [0.763, 0.312, 8.072]], "O": [[4.745, 2.547, 9.06], [7.33, 2.642, 8.438], [4.916, 1.333, 5.637], [5.65, 6.561, 1.56], [9.929, 5.766, 9.416], [1.674, 8.373, 2.597], [2.255, 2.416, 9.602], [6.6, 4.411, 3.109], [6.066, 0.583, 7.826], [9.891, 9.918, 1.661], [2.299, 0.411, 1.633], [7.375, 7.107, 9.974]], "Si": [[4.506, 6.16, 5.542], [4.767, 0.341, 6.905], [5.789, 8.076, 7.436], [6.842, 5.367, 7.047], [7.418, 4.36, 1.653], [1.252, 7.474, 6.591], [7.341, 0.756, 4.23], [2.377, 5.053, 7.702], [4.909, 8.96, 4.675], [9.897, 9.177, 4.883], [9.88, 9.562, 7.767], [5.99, 2.027, 1.87], [8.141, 3.321, 5.53], [0.242, 7.204, 9.856], [2.891, 3.516, 5.374], [6.1, 3.366, 9.308], [0.078, 3.669, 5.216], [8.757, 9.289, 2.701], [4.525, 5.838, 8.51], [9.811, 5.008, 7.881], [4.315, 7.073, 2.387], [9.194, 2.517, 2.7], [1.087, 1.288, 4.532], [3.097, 8.023, 9.131], [1.817, 5.76, 3.728], [3.289, 2.404, 8.365], [7.403, 1.341, 7.386], [2.297, 10.114, 8.27], [5.83, 9.614, 2.121], [3.613, 10.08, 0.921], [0.756, 3.002, 10.049], [4.08, 1.161, 4.228], [2.143, 8.898, 4.096], [0.68, 0.801, 1.593], [7.152, 7.135, 1.139], [10.367, 1.778, 7.562], [2.345, 5.55, 0.429], [0.323, 7.439, 2.513], [8.164, 7.471, 8.591], [5.628, 3.798, 4.264], [9.944, 5.266, 1.435]]}}, "run_times": ["melt and quench on the learned potential PET-MAD-S 1.6 (with VASP's single points, to correct its pressure), 6 runs (98 to 103 atoms): 4,231 to 4,510 s each on 4 vCPUs (Intel Xeon).", "r²SCAN+rVV10 relaxation in VASP, 6 runs (98 to 103 atoms): 294 to 1,498 s each on 16 vCPUs (AMD EPYC, Intel Xeon).", "r²SCAN response to a field in VASP, 4 runs (103 atoms): 595 to 1,017 s each on 16 vCPUs (AMD EPYC, Intel Xeon).", "r²SCAN+rVV10 force constants in VASP, 4 runs (103 atoms): 463 to 1,520 s each on 16 vCPUs (AMD EPYC, Intel Xeon).", "r²SCAN+rVV10 elastic constants in VASP, 6 runs (98 to 103 atoms): 619 to 1,022 s each on 16 vCPUs (AMD EPYC, Intel Xeon).", "HSE06 levels in VASP, 4 runs (103 atoms): 107 to 148 s each on 16 vCPUs (AMD EPYC, Intel Xeon).", "r²SCAN optical spectrum in VASP, 4 runs (103 atoms): 434 to 708 s each on 16 vCPUs (AMD EPYC, Intel Xeon)."]}